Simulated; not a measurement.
{"formula": "Ca12Rh5", "space_group": "I4/m", "property": "electric field gradients and quadrupole couplings", "method": {"name": "r²SCAN", "program": "dft", "known_error": "In our tests on 74 crystals, 83 quadrupole couplings of various elements lay typically 10% from the measured ones, and within 25% four times in five, though small ones can be far off."}, "notes": ["The gradients are for atoms at rest. Vzz is the tensor's principal value of largest size. A coupling is the size of eQVzz/h, for the isotope's tabulated quadrupole moment Q (Stone, IAEA, INDC(NDS)-0833, 2021). A site's number counts its element's sites in the structure's order."], "caution": "Some of these results are doubtful; see the notes after them.", "structure": {"cell": {"a": 11.578, "c": 6.68}, "sites": [["Ca", "8h", 0.0582, 0.3756, 0], ["Ca", "16i", 0.1126, 0.822, 0.2531], ["Rh", "2a", 0, 0, 0], ["Rh", "8h", 0.193, 0.5965, 0]], "relaxed_in": "r²SCAN", "starting_structure": "a calculated one from the Open Quantum Materials Database"}, "values": {"sites": {"Ca1": {"Vzz_1e21_V_per_m2": 1.8, "asymmetry": 0.31, "Vzz_axis": "at right angles to c (towards a neighbouring Ca)", "isotope": "43Ca", "quadrupole_coupling_size_MHz": 1.77, "highest_NQR_line_MHz": 0.377}, "Ca2": {"Vzz_1e21_V_per_m2": 1.26, "asymmetry": 0.49, "Vzz_axis": "at 66° to its shortest bond (to Rh)", "isotope": "43Ca", "quadrupole_coupling_size_MHz": 1.24, "highest_NQR_line_MHz": 0.259}, "Rh1": {"Vzz_1e21_V_per_m2": -0.4, "asymmetry": 0.0}, "Rh2": {"Vzz_1e21_V_per_m2": 4.08, "asymmetry": 0.39}}}, "ground_state": {"method": "r²SCAN", "program": "dft", "energy_above_hull_meV_per_atom": 69, "magnetic_order": "none"}, "notes_on_the_results": {"notes": ["At Rh1 and Rh2, a coarser mesh of k-points may change the gradient by up to a quarter, or by 0.04 × 10²¹ V/m² where it is small."]}, "run_times": {"this_property": ["r²SCAN single point with electric field gradients, 2 runs (17 atoms): 10 s (180 k-points) and 20 s (500 k-points) on 16 vCPUs (Intel Xeon)."]}}